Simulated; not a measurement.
{"formula": "GdCo2Ge2", "space_group": "I4/mmm", "property": "surface energy and work function", "of": {"face": "(1 0 1)", "terminations": ["Gd, with Co at 0.92 Å beneath it as cut", "Co, with Ge at 0.44 Å beneath it as cut"]}, "method": {"name": "r²SCAN on a slab", "program": "dft"}, "notes": ["The cut breaks 18.7 Gd–Co (3.21 Å), 18.7 Gd–Ge (3.08 Å), 9.3 Co–Co (2.78 Å) and 9.3 Co–Ge (2.32 Å) bonds per nm², for the two new faces together.", "The slab's two sides differ, so its energy and stress are their means, and any pair of numbers is in the order of the terminations.", "The slab is bare and stoichiometric. A learned potential (PET-OMat, with Tb for Gd) chose its cut and starting positions, from which r²SCAN relaxed it, with its middle held.", "The remaining notes are on the crystal's structure and ground state.", "r²SCAN puts the magnetic metals Cr, Fe and Co too low in energy beside many of their compounds, so one that has been made can seem unstable, most of all where that element is among its competing phases.", "r²SCAN can choose the wrong magnetic order in a metal."], "caution": "Some of these results are doubtful; see the notes after them.", "values": {"mean_surface_energy_J_per_m2": null, "work_function_eV": null}, "structure": {"cell": {"a": 3.937, "c": 10.142}, "sites": [["Gd", "2a", 0, 0, 0], ["Co", "4d", 0, 0.5, 0.25], ["Ge", "4e", 0, 0, 0.3706]], "relaxed_in": "r²SCAN", "starting_structure": "a calculated one from the Materials Project", "slab": {"atoms": 30, "thickness_A": 11.0, "surface_cell": {"a": 3.94, "b": 10.88, "gamma": 90.0}}}, "ground_state": {"method": "r²SCAN", "program": "dft", "energy_above_hull_meV_per_atom": 11, "magnetic_order": "antiferromagnetic", "kind_of_order_is_decided_in_this_method": false}, "notes_on_the_results": {"notes": ["The slab, or the cell that it's set against, may not have kept the crystal's state of spins and orbitals. So its figures are unreliable, and none is given as a value.", "The remaining notes are on the crystal's structure and ground state.", "The crystal lies 11 meV per atom above another structure of this formula, one from the Materials Project in space group I4/mmm, which starts out like this one and relaxes to a lower minimum that is 2% larger in volume."], "on_the_method": {"known_error": "None applies, since it gives no value."}}, "run_times": {"this_property": ["The learned potential PET-OMat, first guess at the structure, which DFT may not use (10 atoms): 8 s on 4 vCPUs (AMD EPYC).", "The learned potential PET-OMat, screening and relaxations of candidate slabs, 3 runs (at most 96 atoms): from 38 s (1 face) to 2.5 min (13 faces) on 16 vCPUs (AMD EPYC), summing to 4.1 min.", "r²SCAN relaxation in a fixed cell, 5 runs (spin-polarised, cell with vacuum): from 62 s (20 atoms, 100 k-points, 5 steps) to 9.2 min (30 atoms, 40 k-points, 7 steps) on 16 vCPUs (AMD EPYC), summing to 28 min.", "r²SCAN single point, 9 runs (spin-polarised): from 30 s (10 atoms, 1,372 k-points) to 3.1 min (30 atoms, 70 k-points, cell with vacuum) on 16 vCPUs (AMD EPYC), summing to 17 min.", "Together these used 13 vCPU-hours.", "These runs were for 5 cuts of its faces together."]}}